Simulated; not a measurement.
{"formula": "IrP3O9", "space_group": "P-1", "property": "point defect", "of": {"defect": "Ir vacancy", "site": ["Ir", "1a", 0, 0, 0]}, "method": {"name": "HSE06 supercell at one k-point, with the atoms held where r²SCAN left them after a search in PBEsol, and corrected for its size", "program": "VASP 6.6.1, with our DFT code for the band gap and the permittivities, and pydefect 0.10.1 for the correction", "known_error": "This sort of defect wasn't checked systematically, but donors' levels deeper than 0.1 eV were 0.3 eV from measured ones on average, and anion vacancies' 0.5 eV; it binds localised holes less deeply than our study in r²SCAN, by up to 2 eV in the widest gaps."}, "notes": ["In such a compound of Ir, HSE06's gap may be too wide as well as too narrow, and the levels' depths err with it.", "The remaining notes are on the crystal's structure and ground state.", "In our tests on compounds of Rh, Ir, Pd, Pt or Au with oxygen or a halogen, the gap in r²SCAN was typically 30 to 50% narrower than HSE06's, which may itself be too wide.", "With spin–orbit coupling a gap in r²SCAN is usually too narrow, so it needn't be nearer the real one than the gap without."], "caution": "Some of these results are doubtful; see the notes after them.", "values": {"host_band_gap_eV": 4.24, "stable_charges": null, "transition_levels": [{"charges": "0/-1", "above_valence_band_eV": null, "below_conduction_band_eV": null}, {"charges": "-1/-2", "above_valence_band_eV": null, "below_conduction_band_eV": null}, {"charges": "-2/-3", "above_valence_band_eV": 1.77, "below_conduction_band_eV": 2.47}]}, "structure": {"cell": {"a": 5.012, "b": 7.053, "c": 10.382, "alpha": 98.48, "beta": 92.13, "gamma": 92.15}, "sites": [["Ir", "1a", 0, 0, 0], ["Ir", "1g", 0, 0.5, 0.5], ["P", "2i", 0.2363, 0.3076, 0.2303], ["P", "2i", 0.4767, 0.0478, 0.8202], ["P", "2i", 0.4997, 0.3349, 0.6411], ["O", "2i", 0.0858, 0.2925, 0.3505], ["O", "2i", 0.0904, 0.2688, 0.1003], ["O", "2i", 0.1873, 0.0789, 0.8429], ["O", "2i", 0.2042, 0.3538, 0.6254], ["O", "2i", 0.3297, 0.8779, 0.0689], ["O", "2i", 0.3385, 0.6613, 0.4769], ["O", "2i", 0.3807, 0.5133, 0.2387], ["O", "2i", 0.452, 0.8608, 0.3062], ["O", "2i", 0.485, 0.1721, 0.2305]], "relaxed_in": "r²SCAN", "starting_structure": "a calculated one from the Materials Project"}, "ground_state": {"method": "r²SCAN", "program": "our DFT code", "energy_above_hull_meV_per_atom": 0, "magnetic_order": "none"}, "notes_on_the_results": {"notes": ["Charges from +1 to −3 were calculated, in a supercell of 104 atoms whose images lie 11.7 Å apart. There, at one mean-value k-point, away from Γ, VASP relaxed 19 defect structures with PBEsol, and then, with r²SCAN, the best at each charge that the defect held. A relaxation stops, often at its first step in the second functional, once it is predicted to gain under 4 meV more in the first or 8 meV in the second, and that gain is counted. One that runs out of steps may have up to 50 meV left. The size correction (after Kumagai and Oba) uses a static permittivity of 4.5 to 4.6 by axis. Of two sites it is on the one that is lowest at a charge of −3, by 0.06 eV in PBEsol. Its other charges were started only there, and on another site its levels may differ.", "VASP then ran HSE06 on two of the defect's structures and on the perfect cell, with the atoms held. Those are the states that were stable in r²SCAN or might become so, and the hybrid hasn't tested any other charge. The valence-band top is the perfect cell's highest level, moved by r²SCAN's step from its k-point to the true top, and the gap of 4.2 eV is HSE06's by our DFT code. These values leave out spin–orbit coupling, which narrows the ground state's gap by 0.15 eV.", "As the Fermi level rises through the gap, the defect's charge seems to go from 0 to −1, then −2, then −3. (0/−1) isn't settled: at a charge of 0, a further hole may well be held like the one before it, but this method can't show by how much. (−1/−2) isn't settled: at a charge of −1, a further hole may well be held like the one before it, but this method can't show by how much. (−2/−3) lies 1.77 eV above the valence-band top and 2.47 eV below the conduction-band bottom. It isn't known whether the defect can turn positive.", "Counting from the valence-band top, the study from r²SCAN's energies, in the same gap, has (0/−1) not settled; (−1/−2) not settled; (−2/−3) at 2.64 eV. That study's energy at a charge of −2 isn't plain r²SCAN's, whose self-interaction tends to spread a carrier. The trapped hole's energy is taken from its orbital, as calculated in the same structure without that carrier. Not all of that study's levels are settled.", "At a charge of −3, its 6 nearest O (at first 2.05 Å away) move by up to 0.7 Å outwards. At a charge of −2, with one unpaired electron and 69% of the atoms' spin on one Ir, its 6 nearest O (at first 2.05 Å away) move by up to 0.7 Å outwards.", "At a charge of −2 a carrier has a wide orbital, which in so small a cell gains up to 0.09 eV too much by exchange with itself, so it may be bound that much less. With self-interaction taken out, the study in r²SCAN traps a hole 2.64 eV from the valence-band top, at a charge of −2. Methods can differ by half an eV or more on such a carrier, even on one structure.", "At a charge of +1 and −1 at least one starting structure didn't settle, or rearranged the whole cell, and is left out. At a charge of −1 or above, the vacancy's holes can bond the anions around it in many ways. So further starting structures brought those anions together, or moved one towards the empty site. The most promising new structures, if any, were also relaxed in r²SCAN, and count where it finds them clearly lower. A still lower one isn't ruled out."]}, "run_times": {"this_property": ["Our DFT code, r²SCAN single point (26 atoms, 30 k-points): 19 s on 4 vCPUs (AMD EPYC).", "Our DFT code, HSE06 single point with band energies (26 atoms, 30 k-points, bands at 6 k-points): 3.2 min on 16 vCPUs (AMD EPYC).", "Our DFT code, r²SCAN single point with band energies (26 atoms, 64 k-points, bands at 4 k-points): 11 s on 16 vCPUs (AMD EPYC).", "Our DFT code, r²SCAN DFPT Γ-point phonons, permittivity and Born charges with their ground state (26 atoms, 48 k-points, further k-points of its own for the field's response): 98 s on 16 vCPUs (AMD EPYC).", "pydefect, finite-size charge corrections, 27 runs: 2 to 4 s each on 4 vCPUs, summing to 60 s.", "Its runs, timed or not, include those on the perfect crystal, and the semilocal search for the defect's structures."]}}